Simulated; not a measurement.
{"material": "amorphous In₆₀Ga₄₀ oxide", "family": "amorphous oxide semiconductors", "design": {"base": "In", "second": "Ga", "second_percent": 40, "third": null, "third_percent": 0, "fourth": null, "fourth_percent": 0}, "nominal_atomic_percent": {"Ga": 16.0, "In": 24.0, "O": 60.0}, "method": "One cell of this glass, which learned potentials quenched from the melt and DFT then relaxed. One cell's values scatter about the glass's. Springs kept the hot anions from pairing. So fast a quench leaves more disorder than a real glass has, and the composition may really crystallise or unmix. VASP then calculated the cells in r²SCAN+rVV10 at one k-point, without spin. A cell counts as relaxed if no force is over 0.15 eV/Å. A learned potential proposes how the ions follow a strain or a field, and directions in which it slides are pinned. That can leave one cell's modulus a fifth too high. The moduli are Voigt's averages, an upper bound. Neighbours are counted within 1.32 times the cation's usual distance to its three nearest anions, and their means are over the cations. The mean bond length averages each kind of bond's median. The formation energy is from the elements' crystals and molecules, whose runs had their own cutoff and k-meshes, with no correction. The electrons' responses are plain r²SCAN's. The spectrum is of independent electrons on a finer mesh, with the empty bands raised by HSE06's shift. Tauc's line is fitted where α is 30,000 to 200,000 per cm, and no gap is given where it ends well below the cells' lowest transitions. The index is at 633 nm, from ε∞ in a finite field, with that spectrum's dispersion.", "check_against_measurements": {"summary": "Against measurements on dense films and bulk glasses of oxides and oxynitrides, this method's mean error, and its root-mean-square error in a change, were: density 1% low and 5% (45 cases); Young's modulus 18% low and 21% (29 cases); index 1% high and 3% (34 cases); dielectric constant κ 3% low and 37% (76 cases); Tauc gap 13% low and 23% (31 cases, and 1 with no value). Over amorphous materials of all sorts, they were 1% high and 2% for 50 bond lengths, and 1% high and 13% for 53 coordination numbers. No formation energy or thermal conductivity was compared.", "properties": {"density": {"bar": "met", "least_change_taken_as_resolved": "12%"}, "Young's modulus": {"bar": "missed, with an error in a change of 21% (23% among films), against a bar of 11% and 64% for predicting no change", "least_change_taken_as_resolved": "26%"}, "refractive index": {"bar": "missed, with an error in a change of 4.1% among films, against a bar of 3.5% and 19% for predicting no change", "least_change_taken_as_resolved": "7%"}, "dielectric constant κ": {"bar": "missed, with an error in a change of 37% (45% among films), against a bar of 15% and 90% for predicting no change", "least_change_taken_as_resolved": "57%"}, "mean bond length": {"bar": "missed, with an error in a change of 2.7% among films, against a bar of 2% and 22% for predicting no change", "least_change_taken_as_resolved": "4%"}, "mean coordination number": {"bar": "missed, with an error in a change of 13% (15% among films), against a bar of 10% and 69% for predicting no change", "least_change_taken_as_resolved": "17%"}}}, "atoms_in_the_cell": {"Ga": 16, "In": 24, "O": 60}, "density_g_per_cm3": 6.049, "youngs_modulus_gpa": 100.351, "mean_coordination": 5.025, "mean_bond_length_angstrom": 2.036, "formation_energy_ev_per_atom": -1.847, "bulk_modulus_gpa": 105.218, "shear_modulus_gpa": 37.415, "failures": [], "structure_from_the_learned_potential": {"cubic_cell_side_angstrom": 11.028, "positions_angstrom": {"Ga": [[8.988, 8.146, 8.661], [4.649, 4.589, 10.381], [8.738, 6.371, 6.305], [1.493, 5.305, 9.577], [1.886, 0.479, 9.017], [5.84, 6.088, 1.681], [1.411, 4.517, 4.673], [0.752, 6.568, 7.195], [8.076, 8.336, 1.389], [10.198, 6.716, 3.282], [0.908, 10.795, 5.711], [6.196, 6.762, 7.95], [10.126, 10.262, 10.835], [10.641, 7.005, 0.138], [9.762, 2.451, 9.948], [2.379, 8.475, 1.609]], "In": [[7.333, 2.923, 7.348], [7.975, 5.055, 10.113], [7.152, 10.923, 2.314], [9.923, 10.067, 3.607], [1.854, 7.981, 4.437], [9.524, 0.094, 7.427], [1.38, 0.632, 2.137], [1.139, 2.899, 7.29], [4.102, 2.799, 4.287], [2.116, 2.697, 10.901], [4.084, 4.696, 7.232], [3.948, 10.559, 3.962], [9.758, 2.148, 4.547], [4.486, 0.91, 0.855], [5.167, 8.686, 10.63], [2.429, 5.589, 1.919], [3.979, 8.653, 6.952], [1.97, 8.686, 9.328], [6.598, 7.984, 4.59], [10.503, 4.04, 1.529], [7.348, 4.705, 4.31], [7.227, 0.138, 9.851], [7.394, 2.988, 1.806], [4.514, 1.24, 7.455]], "O": [[5.197, 8.158, 8.66], [0.39, 0.671, 4.128], [8.242, 9.765, 8.334], [8.834, 6.372, 4.463], [5.207, 10.314, 2.284], [0.593, 10.236, 9.57], [9.347, 7.09, 1.665], [2.693, 3.743, 6.003], [2.278, 9.86, 2.759], [3.171, 8.588, 11.014], [4.832, 6.498, 6.652], [8.882, 3.638, 3.221], [6.862, 4.773, 0.851], [10.251, 9.998, 5.819], [4.277, 5.778, 0.781], [3.125, 7.329, 2.932], [9.948, 5.303, 10.862], [3.175, 10.274, 8.252], [6.46, 7.635, 0.827], [6.438, 1.204, 8.233], [4.201, 2.956, 0.066], [7.797, 6.798, 8.983], [0.747, 4.878, 7.949], [6.054, 3.261, 3.512], [0.69, 0.781, 7.262], [1.047, 7.261, 1.275], [2.153, 7.724, 7.483], [10.738, 10.429, 1.523], [7.865, 4.726, 6.326], [9.135, 2.799, 0.597], [3.448, 1.36, 2.746], [0.788, 6.987, 9.603], [1.176, 6.251, 5.402], [5.345, 3.159, 6.631], [6.623, 1.364, 0.872], [9.733, 8.438, 10.352], [7.883, 9.017, 3.191], [0.326, 5.266, 3.024], [1.512, 4.67, 0.262], [10.961, 8.284, 3.773], [5.012, 9.142, 5.19], [8.84, 1.764, 6.411], [3.255, 4.93, 9.146], [2.838, 2.014, 8.448], [10.019, 7.194, 7.337], [0.498, 2.502, 9.454], [9.324, 0.642, 9.712], [5.315, 10.672, 10.373], [6.194, 6.268, 3.457], [2.369, 9.694, 5.468], [7.308, 7.528, 6.491], [8.115, 10.009, 0.582], [4.06, 1.017, 5.433], [2.816, 4.281, 3.472], [0.853, 2.506, 1.586], [2.466, 0.638, 11.022], [0.147, 3.389, 5.418], [8.628, 0.704, 3.476], [5.934, 5.019, 9.086], [8.538, 3.418, 8.973]]}}, "structure_relaxed_by_dft": {"cubic_cell_side_angstrom": 10.987, "positions_angstrom": {"Ga": [[8.932, 8.137, 8.636], [4.694, 4.565, 10.346], [8.717, 6.354, 6.31], [1.536, 5.344, 9.561], [1.803, 0.531, 8.983], [5.828, 6.064, 1.664], [1.405, 4.495, 4.654], [0.757, 6.555, 7.186], [8.105, 8.296, 1.337], [10.169, 6.669, 3.297], [0.933, 10.768, 5.696], [6.177, 6.727, 7.894], [10.065, 10.235, 10.801], [10.608, 6.962, 0.14], [9.727, 2.442, 9.9], [2.372, 8.446, 1.608]], "In": [[7.261, 2.92, 7.315], [7.963, 5.022, 10.05], [7.103, 10.85, 2.323], [9.886, 10.032, 3.605], [1.855, 7.94, 4.425], [9.454, 0.095, 7.396], [1.386, 0.637, 2.128], [1.126, 2.919, 7.268], [4.115, 2.787, 4.337], [2.135, 2.709, 10.847], [4.098, 4.668, 7.206], [3.937, 10.511, 3.944], [9.707, 2.144, 4.527], [4.457, 0.883, 0.843], [5.173, 8.641, 10.601], [2.456, 5.555, 1.926], [3.989, 8.616, 6.899], [2.006, 8.703, 9.28], [6.6, 7.955, 4.561], [10.455, 4.015, 1.536], [7.311, 4.679, 4.324], [7.175, 0.183, 9.841], [7.354, 2.959, 1.804], [4.449, 1.163, 7.46]], "O": [[5.148, 8.098, 8.63], [0.399, 0.689, 4.115], [8.153, 9.742, 8.31], [8.79, 6.341, 4.467], [5.172, 10.205, 2.246], [0.551, 10.184, 9.514], [9.315, 6.992, 1.669], [2.667, 3.746, 5.996], [2.255, 9.822, 2.773], [3.173, 8.586, 10.977], [4.823, 6.473, 6.569], [8.85, 3.643, 3.202], [6.761, 4.702, 0.772], [10.219, 9.966, 5.806], [4.261, 5.796, 0.748], [3.149, 7.3, 2.934], [9.926, 5.254, 10.799], [3.156, 10.295, 8.187], [6.489, 7.58, 0.789], [6.372, 1.24, 8.231], [4.213, 2.937, 0.071], [7.761, 6.768, 8.956], [0.728, 4.87, 7.965], [6.037, 3.244, 3.496], [0.675, 0.804, 7.237], [1.048, 7.219, 1.293], [2.179, 7.694, 7.457], [10.698, 10.391, 1.529], [7.805, 4.728, 6.342], [9.084, 2.778, 0.591], [3.467, 1.352, 2.741], [0.8, 7.016, 9.576], [1.143, 6.228, 5.385], [5.307, 3.127, 6.502], [6.584, 1.336, 0.869], [9.643, 8.394, 10.362], [7.886, 8.969, 3.164], [0.345, 5.224, 3.029], [1.513, 4.665, 0.271], [10.924, 8.253, 3.762], [5.046, 9.145, 5.17], [8.755, 1.748, 6.367], [3.281, 4.942, 9.119], [2.827, 2.057, 8.442], [9.993, 7.204, 7.329], [0.511, 2.432, 9.423], [9.275, 0.64, 9.66], [5.259, 10.626, 10.297], [6.175, 6.238, 3.44], [2.381, 9.64, 5.465], [7.296, 7.536, 6.477], [8.077, 9.999, 0.578], [3.98, 0.987, 5.441], [2.837, 4.247, 3.47], [0.857, 2.503, 1.571], [2.433, 0.631, 10.986], [0.116, 3.387, 5.414], [8.581, 0.712, 3.454], [5.928, 4.943, 8.963], [8.526, 3.402, 8.9]]}}, "run_times": ["melt and quench on the learned potential PET-MAD-S 1.6 (with VASP's single points, to correct its pressure), 6 runs (100 atoms): 2,055 to 4,192 s each on 16 vCPUs (AMD EPYC, Intel Xeon).", "r²SCAN+rVV10 relaxation in VASP, 6 runs (100 atoms): 2,406 to 5,732 s each on 16 vCPUs (AMD EPYC).", "r²SCAN response to a field in VASP, 4 runs (100 atoms): 1,638 to 4,573 s each on 16 vCPUs (AMD EPYC, Intel Xeon).", "r²SCAN+rVV10 force constants in VASP, 4 runs (100 atoms): 1,378 to 1,702 s each on 16 vCPUs (AMD EPYC, Intel Xeon).", "r²SCAN+rVV10 elastic constants in VASP, 6 runs (100 atoms): 2,403 to 4,080 s each on 16 vCPUs (AMD EPYC, Intel Xeon).", "HSE06 levels in VASP, 4 runs (100 atoms): 247 to 379 s each on 16 vCPUs (AMD EPYC, Intel Xeon).", "r²SCAN optical spectrum in VASP, 4 runs (100 atoms): 1,069 to 1,507 s each on 16 vCPUs (AMD EPYC, Intel Xeon)."]}